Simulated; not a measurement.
{"formula": "Li3NpPu2Te6", "space_group": "C2/m", "property": "refractive index and optical absorption", "method": {"name": "r²SCAN+rVV10 by independent particles, moved to HSE06's gap, without excitons, local fields, phonons or spin–orbit coupling", "program": "dft", "known_error": "We have no test on magnets, and in our tests on 54 other crystals with direct gaps over 1.2 eV, it missed the refractive index measured below the gap by 3% on average."}, "notes": ["Spin–orbit coupling, which is left out, splits a partly filled f shell, and may change the gap and this spectrum markedly.", "The onsets share the error of HSE06's gap. We have no test on such magnets, and in our tests on four magnetic dioxides of actinides HSE06 missed the measured gap by 0.3 eV on average.", "The remaining notes are on the crystal's structure and ground state.", "A partly filled 5f shell has several states in r²SCAN, and a calculation can end in one that is up to 0.1 eV per atom above the lowest, with another gap and another ranking of the magnetic orders.", "The ground state's moments on neptunium and plutonium are the spins alone, without the orbital moments that spin–orbit coupling brings. The real moments on neptunium and plutonium, and their order, may be quite different, or they may vanish.", "r²SCAN+rVV10 can choose the wrong magnetic order, or give one to a crystal that really has none."], "caution": "The crystal's structure or ground state is in some doubt; see the notes after the results.", "values": {"refractive_index_at_long_wavelengths": 2.8, "electronic_permittivity": 7.84, "refractive_index_at_589_nm": 3.29, "refractive_index_at_589_nm_by_polarisation": {"perpendicular to the ab plane": 2.9, "at 40° from b": 3.4, "at 40° from a": 3.55}, "birefringence_at_long_wavelengths": 0.285, "birefringence_at_589_nm": 0.648, "abbe_number": null, "onset_of_direct_absorption_at_1_per_μm_eV": 1.78, "onset_above_band_gap_eV": 0.74, "onset_of_direct_absorption_at_10_per_μm_eV": 1.94, "direct_absorption_at_589_nm_per_μm": 17, "efficiency_of_an_ideal_solar_cell_0.5_μm_thick_by_direct_absorption_percent": 14.7}, "structure": {"cell": {"a": 7.691, "b": 13.266, "c": 7.446, "beta": 109.97}, "sites": [["Li", "2a", 0, 0, 0], ["Li", "4g", 0, 0.3337, 0], ["Np", "2d", 0, 0.5, 0.5], ["Pu", "4h", 0, 0.1668, 0.5], ["Te", "4i", 0.2514, 0, 0.7585], ["Te", "8j", 0.2475, 0.1668, 0.2402]], "relaxed_in": "r²SCAN+rVV10", "starting_structure": "a calculated one from the Alexandria database"}, "ground_state": {"method": "r²SCAN+rVV10", "program": "dft", "energy_above_hull_meV_per_atom": 1, "magnetic_order": "ferromagnetic", "kind_of_order_is_decided_in_this_method": false}, "notes_on_the_results": {"notes": ["Every transition is moved up by 1.15 eV, which makes the least direct gap 1.52 eV, as in HSE06. The band gap in HSE06 is 1.03 eV, and without phonons nothing is absorbed between the two.", "The transition across r²SCAN+rVV10's least direct gap, at Γ, is weak: its Kane energy 2|p|²/m is 0.02 eV, as a mean over polarisations. That is summed over the 2 transitions within about 0.03 eV of the lowest. The first transition at that point whose mean Kane energy is 1 eV or more lies 1.63 eV higher.", "The polarisations' onsets lie close together: their spread, from where one reaches 1 per μm to where all do, is 0.07 eV.", "Up to 9 eV, the mean ε₂, smoothed by 0.1 eV, has peaks of 5.0 at 2.2 eV, 5.3 at 3.4 eV, 7.9 at 4.4 eV and 11 at 6.7 eV.", "Light of 589 nm lies above the direct gap, so the index there is the real part of a complex one, which we haven't tested and which can change fast with the wavelength. The mean index doesn't rise from 656 nm to 486, where it is 3.53 and 3.01, so it has no Abbe number.", "Sunlight (AM1.5G) offers 46.6 mA/cm² above the band gap of 1.03 eV, of which a film 500 nm thick on a mirror, with no reflection at its front, absorbs 22.1 by direct transitions. With only the radiative loss of a perfect absorber with that gap, a film's efficiency would be 14.7%. With so indirect a gap a real film also absorbs with a phonon's help, as silicon does, and could be far more efficient. That is as uncertain as the absorption near the edge.", "The shift exceeds the gap that it corrects, so the strength of the absorption near the edge is uncertain. Where that absorption is strong, the index is uncertain too, even at long wavelengths. In a magnet one shift for all transitions is crude, and those within an ion's own shell, which colour many such crystals, are missing. Its magnetic order, with its orbitals, has less symmetry than the given structure, and so adds to any difference between polarisations. Domains, or warmth, would average that part out. With Np and Pu, spin–orbit coupling could lower the edge by anything from almost nothing to about 1.2 eV, and no value from this spectrum is corrected for that. If p, d or f levels of Np, Pu and Te form a band edge, spin–orbit coupling mixes them, which can brighten a weak or forbidden transition, though not one that parity forbids. r²SCAN+rVV10 misplaces the f levels of Np and Pu, so the transitions from or to them are unreliable.", "The remaining notes are on the crystal's structure and ground state.", "The magnetic order is undecided, since an order that lay near or below parallel spins in rougher runs has no final run on this structure.", "In r²SCAN+rVV10, a gap as narrow as this crystal's is often half the real one, or less."]}, "run_times": {"this_property": ["HSE06 single point with band energies, 2 runs (12 atoms, 3×3×3 k-mesh, bands at 9 k-points, spin-polarised): 24 to 86 min each on 16 vCPUs (Intel Xeon).", "PBEsol+U single point, 2 runs (12 atoms, 8 k-points, spin-polarised): 7 s to 2.3 min each on 4 vCPUs (AMD EPYC).", "PBEsol+U search for the lowest filling of the orbitals (12 atoms, 8 k-points, spin-polarised, light settings): 3.0 min on 4 vCPUs (Intel Xeon).", "r²SCAN+rVV10 single point with independent-particle optics, with its SCF unconverged, 2 runs (12 atoms, 5×5×5 k-mesh, 99 empty bands, spin-polarised): 4.5 to 11 min each on 16 vCPUs (Intel Xeon).", "r²SCAN+rVV10 single point with independent-particle optics (12 atoms, 5×5×5 k-mesh, 99 empty bands, k·p interpolation between the k-points, spin-polarised): 33 min on 32 vCPUs (Intel Xeon).", "r²SCAN+rVV10 single point with independent-particle optics (12 atoms, 5×5×5 k-mesh, 1 k-point for the optics, 52 empty bands, spin-polarised): 42 min on 16 vCPUs (Intel Xeon).", "Together these used 63 vCPU-hours."]}}